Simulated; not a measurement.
{"material": "amorphous Y₀.₉Ga₀.₁O₁.₅ on monolayer MoS₂", "family": "amorphous insulators on monolayer channels", "design": {"channel": "MoS2", "host": "Y", "guest": "Ga", "share": 0.1, "nitrogen": 0}, "what": "one periodic stack of amorphous Y₀.₉Ga₀.₁O₁.₅ and monolayer MoS₂, with two interfaces", "formula": "Ga4Mo12Y40H8O70S24", "method": "A stack is periodic, with one perfect trigonal prismatic sheet of 12 formula units between the two faces of a film of the insulator. The film was melted and quenched alone by the learned potential PET-MAD, with every mass set to 25 u, and four hydrogens on each face, which extra anions balance (two H₂O in an oxide). Restraints kept it within 21 Å, the anions apart, and each hydrogen on an anion near its face. That potential, with D3's dispersion, laid the sheet on the film and set the stack's height. Then r²SCAN+rVV10 relaxed its atoms for up to about eight steps at Γ, and r²SCAN at one other k-point lined up the sheet and the film's middle by the potentials at their atoms. The insulator's edges are medians over 6 cells of the glass alone, which PET-MAD quenched and r²SCAN relaxed. They are from PBE0 with 1/ε∞ of exact exchange, in one snapshot of PET-MAD's zero-point and 300 K vibrations. The sheet is cut from the 2H crystal, as r²SCAN+rVV10 relaxes that. Its edges are the free sheet's in HSE06, each moved as spin–orbit coupling moves r²SCAN's. The code is our DFT code, but for the crystal, the spin–orbit shifts and the glass's ε∞, which are VASP's.", "check_against_measurements": {"summary": "This method failed its check, against 20 barriers for holes by photoemission on MoS₂ and WS₂ of one or more layers. A change of insulator was 1.31 eV off (root mean square), where 0.5 was allowed and predicting no change gives 1.28. The values were 1.0 eV off, and the worst, one each of TiO₂ and ZnO, 2.5 eV. Three changes of channel on silica were 0.95 eV off, against 0.57. Six conduction edges by internal photoemission were from 0.4 eV too low to 1.4 eV too high. These figures are from before hydrogen was tethered to the anions in the melt. The channel's gap, which the barrier for electrons subtracts, is unchecked, as are the density, the permittivity and the bonds.", "properties": {}}, "caveats": ["The barriers rest on the dipoles of the film's faces, which the potential and the assumed amount of hydrogen set, and the standard errors leave that out. The potential feels no long-range field, and nothing keeps a film unpolarised. So a stack's barriers are for the film's middle, between faces whose own can differ by 2 eV. An insulator that is grown on a sheet may meet it quite differently, and its screening of the sheet's gap isn't included.", "A stack has a gap if r²SCAN gives it over 0.3 eV at its one k-point. The others are averaged in, and the mean is unsound if they are the majority.", "By our own rule, a cell is partly crystallised if its cations' strongest Bragg peak is over half a perfect crystal's. Glassy ones have 0.15 to 0.4 of it, and some lie between.", "The hybrid's gaps of these glasses can miss those of real films by about 2 eV either way. Silica's is 9.9 eV against a measured 8.9 (Afanas'ev and Stesmans, 2000).", "The quick quench leaves defects in some films, such as molecules of water, or silicon with under four anions."], "this_stack": {"electron_barrier_ev": 3.137, "hole_barrier_ev": 0.454, "r2scan_gap_at_one_k_point_ev": 1.221}, "mean_of_all_stacks": {"electron_barrier_ev": 3.301, "hole_barrier_ev": 0.289, "percent_with_a_gap": 100.0}, "partly_crystallised": false, "strongest_bragg_peak_of_the_cations": 0.29, "closest_pair_across_without_hydrogen": {"atoms": "S–O", "angstrom": 2.54}, "hydrogens_on_no_anion": 0, "oxygens_with_two_or_more_hydrogens": 0, "quench_ps": 14.4, "structure_from_learned_potential": {"lattice_angstrom": [[11.0, 0.0, 0.0], [-5.5, 9.526, 0.0], [0.0, 0.0, 24.163]], "sites_fractional": [["Mo", 0.1791, 0.666, 0.0695], ["S", 0.8481, 0.3316, 0.0071], ["S", 0.8444, 0.3311, 0.1349], ["Mo", 0.3455, 0.9978, 0.0683], ["S", 0.0099, 0.6625, 0.0057], ["S", 0.012, 0.6667, 0.1341], ["Mo", 0.1783, 0.1653, 0.0691], ["S", 0.8433, 0.8305, 0.004], ["S", 0.8411, 0.8291, 0.1309], ["Mo", 0.3434, 0.4985, 0.069], ["S", 0.0122, 0.1668, 0.0044], ["S", 0.0112, 0.1649, 0.1334], ["Mo", 0.5105, 0.8329, 0.0677], ["S", 0.1767, 0.4978, 0.0051], ["S", 0.1794, 0.5008, 0.1345], ["Mo", 0.5093, 0.33, 0.0695], ["S", 0.1781, 0.9986, 0.0044], ["S", 0.1795, 0.9974, 0.1324], ["Mo", 0.6738, 0.6642, 0.0684], ["S", 0.3445, 0.3323, 0.005], ["S", 0.3444, 0.3322, 0.1336], ["Mo", 0.8436, 0.9985, 0.0682], ["S", 0.509, 0.6639, 0.0037], ["S", 0.5081, 0.6672, 0.1317], ["Mo", 0.6784, 0.1646, 0.0695], ["S", 0.343, 0.8316, 0.0035], ["S", 0.3464, 0.8336, 0.1328], ["Mo", 0.8449, 0.4973, 0.0702], ["S", 0.5129, 0.166, 0.0049], ["S", 0.5102, 0.1635, 0.1338], ["Mo", 0.011, 0.831, 0.0686], ["S", 0.6769, 0.4979, 0.0064], ["S", 0.6758, 0.4978, 0.1335], ["Mo", 0.0132, 0.3326, 0.0707], ["S", 0.6784, 0.0002, 0.0039], ["S", 0.6774, 0.9973, 0.1331], ["O", 0.1704, 0.3259, 0.8262], ["O", 0.4865, 0.1997, 0.4496], ["O", 0.361, 0.2919, 0.5481], ["O", 0.5368, 0.5991, 0.5305], ["O", 0.3672, 0.0128, 0.2859], ["Y", 0.5737, 0.0513, 0.4649], ["Y", 0.6012, 0.6914, 0.4418], ["O", 0.2348, 0.0382, 0.6458], ["O", 0.0634, 0.7784, 0.7629], ["O", 0.223, 0.7325, 0.2571], ["O", 0.8273, 0.8243, 0.3965], ["O", 0.717, 0.5496, 0.4544], ["O", 0.6019, 0.2117, 0.7066], ["Y", 0.4856, 0.9727, 0.7183], ["O", 0.7958, 0.8626, 0.5168], ["Y", 0.1734, 0.0082, 0.7396], ["O", 0.2528, 0.4095, 0.6323], ["Y", 0.0531, 0.5464, 0.2969], ["Y", 0.5796, 0.3964, 0.7407], ["Y", 0.2786, 0.8367, 0.5982], ["O", 0.293, 0.765, 0.6882], ["O", 0.6122, 0.9418, 0.2871], ["O", 0.7007, 0.549, 0.339], ["O", 0.6387, 0.6473, 0.245], ["O", 0.3501, 0.5548, 0.7517], ["Y", 0.5366, 0.6752, 0.8033], ["O", 0.3396, 0.9694, 0.7784], ["O", 0.1081, 0.5678, 0.8123], ["Y", 0.5991, 0.4328, 0.5308], ["O", 0.7033, 0.3087, 0.5425], ["O", 0.3084, 0.3985, 0.269], ["Y", 0.9038, 0.6689, 0.3814], ["O", 0.9324, 0.8474, 0.6679], ["Ga", 0.8829, 0.0553, 0.5291], ["O", 0.743, 0.3685, 0.9204], ["O", 0.0514, 0.4145, 0.7213], ["Y", 0.7781, 0.9117, 0.7076], ["O", 0.9034, 0.3386, 0.6239], ["Y", 0.6594, 0.361, 0.3928], ["O", 0.7453, 0.443, 0.8124], ["O", 0.7389, 0.1939, 0.404], ["Y", 0.3449, 0.2762, 0.6414], ["O", 0.5173, 0.6942, 0.354], ["O", 0.9955, 0.9808, 0.234], ["O", 0.7185, 0.0578, 0.5444], ["O", 0.6874, 0.6544, 0.8733], ["O", 0.6718, 0.6352, 0.7396], ["O", 0.8756, 0.0523, 0.3248], ["Y", 0.7496, 0.1626, 0.3105], ["O", 0.9938, 0.6908, 0.8732], ["Y", 0.9817, 0.3463, 0.4255], ["Y", 0.9188, 0.758, 0.5054], ["O", 0.3511, 0.542, 0.4489], ["Y", 0.3219, 0.4701, 0.3656], ["O", 0.3872, 0.2318, 0.8813], ["Y", 0.682, 0.1733, 0.613], ["O", 0.9672, 0.1577, 0.4684], ["Ga", 0.0526, 0.965, 0.6156], ["O", 0.5038, 0.9608, 0.6259], ["O", 0.481, 0.4408, 0.8158], ["O", 0.1513, 0.075, 0.8225], ["Y", 0.5502, 0.4248, 0.2819], ["Y", 0.0632, 0.6233, 0.7008], ["Y", 0.9061, 0.429, 0.8652], ["O", 0.1016, 0.91, 0.5523], ["O", 0.365, 0.9358, 0.5158], ["O", 0.0004, 0.0962, 0.5921], ["Y", 0.9383, 0.482, 0.5589], ["Y", 0.5997, 0.4186, 0.8867], ["Y", 0.3974, 0.8184, 0.3163], ["O", 0.8108, 0.5961, 0.566], ["O", 0.3855, 0.9202, 0.3946], ["O", 0.6038, 0.2569, 0.307], ["Ga", 0.176, 0.461, 0.7813], ["O", 0.2164, 0.6097, 0.3627], ["Y", 0.3003, 0.4792, 0.5361], ["Y", 0.067, 0.1942, 0.2787], ["O", 0.8691, 0.2457, 0.817], ["Y", 0.272, 0.7285, 0.4481], ["Y", 0.3378, 0.1042, 0.3697], ["O", 0.0905, 0.4717, 0.5011], ["O", 0.0692, 0.6566, 0.6132], ["O", 0.1477, 0.0563, 0.3216], ["O", 0.8316, 0.5176, 0.7076], ["O", 0.3432, 0.246, 0.7367], ["O", 0.6363, 0.7558, 0.6398], ["Y", 0.815, 0.3034, 0.7377], ["Y", 0.2175, 0.79, 0.8294], ["Y", 0.141, 0.8942, 0.2588], ["O", 0.8246, 0.8842, 0.7966], ["O", 0.9941, 0.7154, 0.3019], ["Y", 0.975, 0.1123, 0.8118], ["Y", 0.7175, 0.8203, 0.3099], ["Y", 0.4081, 0.6509, 0.6711], ["O", 0.5288, 0.8326, 0.4697], ["O", 0.5596, 0.8299, 0.7391], ["Y", 0.5836, 0.8206, 0.5602], ["O", 0.0218, 0.1063, 0.7242], ["Ga", 0.3044, 0.2684, 0.8155], ["Y", 0.0272, 0.2549, 0.659], ["Y", 0.0021, 0.0513, 0.397], ["O", 0.7834, 0.1119, 0.69], ["O", 0.1043, 0.2898, 0.3689], ["O", 0.5602, 0.4247, 0.6446], ["O", 0.9019, 0.4639, 0.3731], ["O", 0.0536, 0.7091, 0.4547], ["O", 0.3529, 0.6809, 0.5784], ["Y", 0.2901, 0.0858, 0.5064], ["Y", 0.7534, 0.632, 0.6489], ["O", 0.9549, 0.3162, 0.2701], ["O", 0.174, 0.0389, 0.434], ["Y", 0.8527, 0.6935, 0.7962], ["O", 0.4052, 0.7531, 0.8553], ["O", 0.4299, 0.3392, 0.3594], ["H", 0.3133, 0.4565, 0.2382], ["H", 0.6118, 0.665, 0.2094], ["H", 0.9427, 0.9576, 0.2002], ["H", 0.4586, 0.0984, 0.2802], ["H", 0.4237, 0.7604, 0.8945], ["H", 0.3237, 0.1398, 0.8953], ["H", 0.734, 0.7286, 0.9], ["H", 0.9742, 0.7156, 0.9089]]}, "structure_after_r2scan": {"lattice_angstrom": [[11.0, 0.0, 0.0], [-5.5, 9.526, 0.0], [0.0, 0.0, 24.163]], "sites_fractional": [["Mo", 0.2101, 0.6934, 0.0677], ["S", 0.8785, 0.3606, 0.0022], ["S", 0.8752, 0.3599, 0.132], ["Mo", 0.3759, 0.0255, 0.0671], ["S", 0.0439, 0.6928, 0.0029], ["S", 0.0423, 0.693, 0.132], ["Mo", 0.2088, 0.192, 0.0668], ["S", 0.875, 0.8587, 0.0013], ["S", 0.8712, 0.856, 0.1292], ["Mo", 0.3748, 0.5265, 0.0667], ["S", 0.0432, 0.1946, 0.0023], ["S", 0.0426, 0.1934, 0.1314], ["Mo", 0.5424, 0.8611, 0.0659], ["S", 0.2082, 0.5268, 0.0024], ["S", 0.2102, 0.5275, 0.1327], ["Mo", 0.5422, 0.3583, 0.0666], ["S", 0.2089, 0.0254, 0.0021], ["S", 0.2097, 0.0249, 0.1314], ["Mo", 0.7064, 0.6913, 0.0661], ["S", 0.3753, 0.3599, 0.0022], ["S", 0.3757, 0.3594, 0.1313], ["Mo", 0.8758, 0.0268, 0.0662], ["S", 0.5402, 0.6927, 0.0013], ["S", 0.5408, 0.6942, 0.1302], ["Mo", 0.7101, 0.1941, 0.0663], ["S", 0.3746, 0.8594, 0.0018], ["S", 0.3772, 0.8599, 0.132], ["Mo", 0.8753, 0.5254, 0.0666], ["S", 0.5422, 0.1914, 0.0023], ["S", 0.5432, 0.1928, 0.1317], ["Mo", 0.0418, 0.859, 0.0667], ["S", 0.7086, 0.5255, 0.0023], ["S", 0.708, 0.5251, 0.1312], ["Mo", 0.0434, 0.3609, 0.068], ["S", 0.7099, 0.0279, 0.0013], ["S", 0.7095, 0.0267, 0.1311], ["O", 0.1407, 0.3007, 0.8251], ["O", 0.4992, 0.2168, 0.4521], ["O", 0.3411, 0.2749, 0.5488], ["O", 0.5097, 0.5748, 0.5161], ["O", 0.3836, 0.0298, 0.28], ["Y", 0.5893, 0.0663, 0.471], ["Y", 0.644, 0.7127, 0.4447], ["O", 0.2164, 0.0147, 0.6516], ["O", 0.039, 0.7456, 0.7603], ["O", 0.2259, 0.7475, 0.2497], ["O", 0.8447, 0.8345, 0.3941], ["O", 0.7426, 0.5584, 0.4573], ["O", 0.572, 0.183, 0.7057], ["Y", 0.4494, 0.9447, 0.7184], ["O", 0.7975, 0.8398, 0.5197], ["Y", 0.146, 0.9822, 0.7422], ["O", 0.2303, 0.3958, 0.6344], ["Y", 0.0684, 0.5634, 0.2994], ["Y", 0.5448, 0.3694, 0.7424], ["Y", 0.2589, 0.8182, 0.5933], ["O", 0.258, 0.7396, 0.6829], ["O", 0.6249, 0.9487, 0.2898], ["O", 0.7374, 0.5575, 0.3403], ["O", 0.6546, 0.6595, 0.2468], ["O", 0.322, 0.5428, 0.7535], ["Y", 0.5106, 0.6571, 0.8022], ["O", 0.309, 0.9423, 0.7801], ["O", 0.0869, 0.5372, 0.8269], ["Y", 0.5725, 0.4075, 0.5217], ["O", 0.6689, 0.2654, 0.542], ["O", 0.3234, 0.4195, 0.2738], ["Y", 0.9317, 0.6852, 0.3907], ["O", 0.9043, 0.8189, 0.6626], ["Ga", 0.8807, 0.0359, 0.5296], ["O", 0.7186, 0.355, 0.925], ["O", 0.0288, 0.4057, 0.7239], ["Y", 0.7531, 0.8898, 0.7034], ["O", 0.866, 0.3349, 0.638], ["Y", 0.691, 0.3738, 0.3955], ["O", 0.7109, 0.4116, 0.814], ["O", 0.755, 0.2027, 0.4084], ["Y", 0.3118, 0.2512, 0.6424], ["O", 0.5413, 0.6882, 0.3623], ["O", 0.027, 0.0119, 0.2273], ["O", 0.7179, 0.0398, 0.5489], ["O", 0.6635, 0.6357, 0.8703], ["O", 0.6356, 0.6101, 0.7393], ["O", 0.8916, 0.0596, 0.3225], ["Y", 0.766, 0.1693, 0.3158], ["O", 0.9567, 0.6643, 0.8711], ["Y", 0.0069, 0.35, 0.4346], ["Y", 0.9226, 0.7255, 0.5234], ["O", 0.2514, 0.5191, 0.4511], ["Y", 0.3305, 0.4862, 0.3714], ["O", 0.3615, 0.2098, 0.8826], ["Y", 0.6527, 0.1415, 0.6168], ["O", 0.9674, 0.1347, 0.4677], ["Ga", 0.0404, 0.9524, 0.6184], ["O", 0.4815, 0.9302, 0.6257], ["O", 0.4506, 0.4209, 0.8176], ["O", 0.1215, 0.0516, 0.8239], ["Y", 0.5654, 0.4442, 0.2912], ["Y", 0.0279, 0.6017, 0.6906], ["Y", 0.8755, 0.4012, 0.865], ["O", 0.1053, 0.9149, 0.5538], ["O", 0.3704, 0.935, 0.5147], ["O", 0.9926, 0.0853, 0.5948], ["Y", 0.8944, 0.437, 0.5622], ["Y", 0.5729, 0.4008, 0.8862], ["Y", 0.4045, 0.84, 0.3104], ["O", 0.7623, 0.5473, 0.5697], ["O", 0.4052, 0.9412, 0.3909], ["O", 0.6091, 0.2628, 0.3139], ["Ga", 0.1496, 0.4428, 0.7839], ["O", 0.2518, 0.6404, 0.353], ["Y", 0.2697, 0.4565, 0.538], ["Y", 0.0858, 0.2151, 0.2801], ["O", 0.8403, 0.2224, 0.8153], ["Y", 0.2931, 0.7494, 0.445], ["Y", 0.3655, 0.1268, 0.3678], ["O", 0.0381, 0.3865, 0.5249], ["O", 0.0329, 0.6474, 0.6009], ["O", 0.1767, 0.0859, 0.3184], ["O", 0.8019, 0.5042, 0.7123], ["O", 0.314, 0.2204, 0.7394], ["O", 0.6058, 0.7282, 0.6372], ["Y", 0.7871, 0.2861, 0.7361], ["Y", 0.1837, 0.7613, 0.8304], ["Y", 0.1546, 0.9146, 0.2603], ["O", 0.8081, 0.8626, 0.7904], ["O", 0.0306, 0.7468, 0.3129], ["Y", 0.9478, 0.0915, 0.8069], ["Y", 0.7278, 0.8271, 0.3137], ["Y", 0.3803, 0.6291, 0.6706], ["O", 0.536, 0.8341, 0.4681], ["O", 0.5361, 0.8115, 0.7361], ["Y", 0.563, 0.8015, 0.5584], ["O", 0.0047, 0.0902, 0.7196], ["Ga", 0.2751, 0.2454, 0.8165], ["Y", 0.0024, 0.2426, 0.6589], ["Y", 0.0219, 0.0572, 0.3942], ["O", 0.7665, 0.0941, 0.6886], ["O", 0.1164, 0.2944, 0.37], ["O", 0.5216, 0.3993, 0.6518], ["O", 0.9328, 0.4781, 0.3798], ["O", 0.0693, 0.7073, 0.4656], ["O", 0.3329, 0.6634, 0.5753], ["Y", 0.2856, 0.0765, 0.5039], ["Y", 0.7127, 0.602, 0.6495], ["O", 0.9657, 0.3304, 0.2729], ["O", 0.1909, 0.0346, 0.4274], ["Y", 0.8242, 0.6626, 0.7908], ["O", 0.3876, 0.7508, 0.853], ["O", 0.4474, 0.3643, 0.3666], ["H", 0.3317, 0.4849, 0.2454], ["H", 0.6139, 0.6735, 0.2138], ["H", 0.9427, 0.966, 0.2054], ["H", 0.476, 0.1165, 0.2786], ["H", 0.4517, 0.8308, 0.8749], ["H", 0.296, 0.1159, 0.8945], ["H", 0.7198, 0.7167, 0.893], ["H", 0.9301, 0.6916, 0.9048]]}, "definitions": "The barrier for holes is the channel's valence edge less the insulator's, and that for electrons is the insulator's conduction edge less the channel's. By our own rule, the glass's valence edge passes over one filled level for every 20 anions, which in oxides usually puts it 0.2 to 0.7 eV under the highest, and with nitrogen can put it further. Its conduction edge passes over up to as many empty levels that are spread over fewer than ten atoms.", "run_times": ["r²SCAN and HSE06 on the channel in our DFT code, 2 runs (3 to 12 atoms): 8 to 30 s each on 16 vCPUs (AMD EPYC, Intel Xeon).", "melt, quench and vibrations of the glass with PET-MAD, 6 runs (100 atoms): 735 to 2,559 s each on 4 vCPUs (AMD EPYC, Intel Xeon).", "r²SCAN relaxation of the glass in our DFT code, 6 runs (100 atoms): 115 to 402 s each on 16 vCPUs (AMD EPYC, Intel Xeon).", "levels of the glass in our DFT code, once with HSE06 and twice with dielectric-dependent PBE0, 6 runs (100 atoms): 218 to 368 s each on 16 vCPUs (AMD EPYC).", "melt and quench of the film with PET-MAD, 16 runs (122 atoms): 1,410 to 2,651 s each on 4 vCPUs (AMD EPYC).", "relaxation of the sheet on the film with PET-MAD and D3, 16 runs (158 atoms): 392 to 1,080 s each on 4 vCPUs (AMD EPYC).", "r²SCAN+rVV10 relaxation of the stack in our DFT code, 16 runs (158 atoms): 68 to 136 s each on 16 vCPUs (AMD EPYC, Intel Xeon)."]}